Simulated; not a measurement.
{"formula": "HgCrSbCl6", "space_group": "P312", "property": "relaxed structure and formation energy", "method": {"name": "r²SCAN+U+rVV10 (U = 1 eV on Cr)", "program": "our DFT code", "known_error": "On oxides and halides with a U in our tests, it missed measured formation enthalpies by 0.03 eV per atom and volumes by 2% on average. Its competing phases and elements may have used any of our builds. Put on one zero, their energies agreed within 0.13 meV per atom in nine of ten, but about one magnetic run in fifty ended in another state."}, "notes": ["A learned potential took the relaxation's first steps, and DFT finished it. No distortion of lower symmetry was looked for, except any that an order of spins or orbitals brings, so the crystal may be unstable against one.", "The values with spin–orbit coupling rest on a further run, with no atom moved and the spins started along c. All the others leave it out. In our tests on six compounds, our DFT code and VASP differed by 0.01 eV per atom on average in the coupling's effect on the formation energy.", "The hull is built from a list of measured and predicted phases of these elements, in the same method. Most of those were relaxed by a learned potential and then loosely by DFT, which in a few left the potential's cell as it was.", "The energies of the metals with a U, and of O₂, F₂ and Cl₂, each have a shift that is fitted to measured formation enthalpies.", "Our list of phases has no other structure of this formula, so none was compared.", "Its gap is called direct or indirect in the zone of the magnetic cell, which is twice as large as the crystal's primitive cell and folds its bands.", "In our tests on five chlorides and bromides, the gap in r²SCAN with a U was up to 1.5 eV too narrow.", "r²SCAN+U+rVV10 can choose the wrong magnetic order, or give one to a crystal that really has none."], "structure": {"cell": {"a": 6.434, "c": 8.247}, "sites": [["Hg", "1a", 0, 0, 0], ["Cr", "1d", "1/3", "2/3", 0.5], ["Sb", "1f", "2/3", "1/3", 0.5], ["Cl", "6l", 0.0354, 0.3715, 0.6698]], "relaxed_in": "r²SCAN+U+rVV10 (U = 1 eV on Cr)", "before_relaxation": {"source": "a calculated one from the Alexandria database", "space_group": "P312", "cell": {"a": 6.551, "c": 9.265}, "sites": [["Hg", "1a", 0, 0, 0], ["Cr", "1d", "1/3", "2/3", 0.5], ["Sb", "1f", "2/3", "1/3", 0.5], ["Cl", "6l", 0.0362, 0.3795, 0.6508]]}}, "values": {"formation_energy_eV_per_atom": -0.955, "energy_above_hull_meV_per_atom": 133, "band_gap_eV": 1.44, "gap_is_direct": false, "least_direct_gap_eV": 1.51, "density_g_per_cm3": 3.3, "volume_Å3_per_atom": 32.85, "magnetic_order": "antiferromagnetic", "kind_of_order_is_decided_in_this_method": true, "net_moment_μB_per_formula_unit": 0.0, "formation_energy_with_spin_orbit_eV_per_atom": -0.94, "band_gap_with_spin_orbit_eV": 1.44, "dimensions_of_bonding": 3, "is_polar": false, "nearest_neighbours_Å": {"Cr–Cl": 2.37, "Sb–Cl": 2.66, "Hg–Cl": 3.55}, "neighbours": {"Hg": "6 Cl at 3.55 Å", "Cr": "6 Cl at 2.37 Å [CrCl₆ octahedron]", "Sb": "6 Cl at 2.66 Å [SbCl₆ octahedron, angles 79 to 95°]", "Cl": "1 Cr at 2.37 Å, 1 Sb at 2.66 Å (Cr–Cl–Sb 95°) and 1 Hg at 3.55 Å"}, "shortest_distances_of_other_pairs_Å": {"Cr–Sb": 3.71}, "lowest_mixture_of_other_formulas": [{"formula": "CrCl3", "space_group": "R-3", "share_of_atoms": 0.444, "formation_energy_eV_per_atom": -1.428, "structure_is_from": "the Materials Project"}, {"formula": "SbCl3", "space_group": "Pnma", "share_of_atoms": 0.286, "formation_energy_eV_per_atom": -1.015, "structure_is_from": "the Materials Project"}, {"formula": "Hg6Sb5Cl7", "space_group": "Pa-3", "share_of_atoms": 0.143, "formation_energy_eV_per_atom": -0.538, "structure_is_by_analogy": true}, {"formula": "HgCl", "space_group": "I4/mmm", "share_of_atoms": 0.127, "formation_energy_eV_per_atom": -0.682, "structure_is_from": "the Materials Project"}], "energy_above_that_mixture_meV_per_atom": 133}, "notes_on_the_results": {"notes": ["Through its 6 Cl, Hg shares corners with 6 Cr and 6 Sb. Through its 6 Cl, Cr shares edges with 3 Sb, and corners with 6 Hg. Through its 6 Cl, Sb shares edges with 3 Cr, and corners with 6 Hg.", "The crystal's strongest bonds, judged by their lengths, formed layers before its relaxation, and now form a three-dimensional network. A bond that joins them, Hg–Cl, has shortened from 4.01 to 3.55 Å.", "The formation energy is relative to solid Hg, Cr's fitted energy, rhombohedral Sb and Cl₂'s fitted energy.", "Occupations of the d shells' natural orbitals, out of 1 for each spin, with U = 1 eV on Cr: Cr, majority 0.99 × 2, 0.98, 0.38 × 2 and minority 0.25 × 2, 0.09, 0.08 × 2."]}, "run_times": {"relaxation_and_ground_state": ["The learned potential PET-OMat, first guess at the structure, which DFT may not use (9 atoms): 8 s on 4 vCPUs (Intel Xeon).", "Our DFT code, r²SCAN+U+rVV10 single point, 6 runs (9 atoms, spin-polarised): from 16 s (48 k-points, light settings) to 30 s (81 k-points, light settings) on 4 vCPUs (Intel Xeon), summing to 2.4 min.", "Our DFT code, r²SCAN+U+rVV10 single point, 6 runs (18 atoms, spin-polarised, light settings): from 10 s (32 k-points) to 25 s (48 k-points) on 16 vCPUs (Intel Xeon), summing to 96 s.", "Our DFT code, r²SCAN+U+rVV10 relaxation, 5 runs (spin-polarised): from 10 s (9 atoms, 48 k-points, 2 steps) to 38 s (18 atoms, 96 k-points, 2 steps) on 16 vCPUs (Intel Xeon), summing to 1.8 min.", "Our DFT code, r²SCAN+U+rVV10 single point (9 atoms, 48 k-points, light settings): 25 s on 4 vCPUs (Intel Xeon).", "Our DFT code, r²SCAN+U+rVV10 single point with band energies, 4 runs (18 atoms, spin-polarised): from 21 s (12 k-points, bands at 12 k-points) to 77 s (96 k-points, bands at 47 k-points) on 16 vCPUs (Intel Xeon), summing to 2.9 min.", "Our DFT code, r²SCAN+U+rVV10+SOC single point with band energies (18 atoms, 12 k-points, bands at 12 k-points): 39 s on 16 vCPUs (Intel Xeon).", "Together these used 2.0 vCPU-hours."]}}